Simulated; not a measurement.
{"formula": "Ba4Sr5", "space_group": "I4/mmm", "property": "magnetic moments under pressure", "method": {"name": "r²SCAN, from cells of slightly less and more volume with the shape and atoms relaxed, at 0 K", "program": "dft", "known_error": "In our tests of r²SCAN on three strongly magnetic metals, the net moment's fall with pressure was within 12% of the measured one in two of them, but three times too small in YFe₂, and in 29 crystals whose d ln m/d ln V was 1 or more, another meta-GGA found no magnetic order in half, and typically differed by a factor of two in the rest."}, "caution": "Some of these results are doubtful; see the notes after them.", "values": {"log_moment_slope_with_log_volume": -0.03, "hydrostatic_bulk_modulus_GPa": 9.8}, "structure": {"cell": {"a": 13.372, "c": 6.227}, "sites": [["Ba", "8i", 0.3285, 0, 0], ["Sr", "2a", 0, 0, 0], ["Sr", "8h", 0.3361, 0.3361, 0]], "relaxed_in": "r²SCAN", "starting_structure": "a calculated one from the Alexandria database"}, "ground_state": {"method": "r²SCAN", "program": "dft", "energy_above_hull_meV_per_atom": 19, "magnetic_order": "antiferromagnetic"}, "notes_on_the_results": {"notes": ["With 2% less and more volume (steps of 0.02 in ln V), and the shape and atoms relaxed, in the same magnetic order, the pressure changes by +0.20 and −0.19 GPa, which is a bulk modulus of 9.8 GPa. Each 1% of volume changes a by 0.23% and c by 0.54%.", "The integral of the spin density's size, which is 0.63 μB per atom, changes by +0.06% when squeezed and by −0.08% when stretched, so d ln m/d ln V is −0.03.", "Its elastic constants didn't settle whether the structure is mechanically stable, and these results are for it with its symmetry kept.", "The remaining notes are on the crystal's structure and ground state.", "Only some starts reach its moments, and DFT often gives such a metal moments that the real one lacks, so this one's may not be real.", "In its magnetic order, a distortion strains the crystal by up to 0.4% and shifts atoms by up to 0.01 Å, which is averaged out in the structure that is given."]}, "run_times": {"this_property": ["r²SCAN relaxation in a fixed cell, 9 runs (18 atoms, 100 k-points, spin-polarised): from 85 s (1 step) to 5.3 min (2 steps) on 16 vCPUs, summing to 28 min."]}}